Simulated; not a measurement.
{"formula": "Cs3La2PuTe6", "space_group": "C2/m", "property": "orbital make-up of the electronic states", "method": {"name": "r²SCAN+rVV10, with Löwdin's projections of the states", "program": "our DFT code", "known_error": "In our tests on 61 crystals, our DFT code and VASP agreed within 0.05 eV on a centre and 1 point on a share nine times in ten, but another choice of orbitals often changes a share by 10 to 60% of itself, and typically moves a centre by 0.1 eV, or by 0.3 for an early metal's d and 0.7 for a metal's p."}, "notes": ["Our DFT code projects the states on free atoms' orbitals, made orthogonal by Löwdin's method, and our own script averages over energy, so counts and shares are approximate.", "A shell's centre is the mean energy of the middle 80% of its filled states, over all its element's atoms, and its marks are the means around their 10% and 90% points. Its count includes its share of the bonds, so a formally empty shell has one too.", "Energies are from the valence-band top, and states are counted down to −12 eV, or −17 for Cs 5p, La 5d, Pu 6d, Te 5s and Te 5p. A shell may have gaps between its marks, so its centre is a mean and needn't be a level. Weight in a distant band can pull a mark far out, and the centre too.", "In reality the 5f states of Pu are much changed by spin–orbit coupling and by correlation, which are left out, so their figures are only a rough guide.", "The shares of the highest filled and the lowest empty state are means over any states that are degenerate with them. Those within 0.3 eV can differ, since a flatter band nearby can outweigh that state.", "The rest of the states lies in shells that aren't named, such as most elements' outer s, or in no orbital, as between the atoms. Most metals' empty p shells aren't projected on, so their neighbours' counts and shares take in part of that weight.", "The empty d shell of Cs isn't projected on, so the other atoms' shares take in part of that weight.", "The d shells of La and Pu are wide enough to take in part of the neighbours' states, so their weight in the filled states can be too high.", "The f shell of La is empty in the free atom, so its count is mixed in from other states, and its weight in the filled states depends much on the projection.", "These states are calculated without spin–orbit coupling, which would split Cs 5p and Te 5p.", "The remaining notes are on the crystal's structure and ground state.", "A partly filled 5f shell has several states in r²SCAN, and a calculation can end in one that is up to 0.1 eV per atom above the lowest, with another gap and another ranking of the magnetic orders.", "With moments on an open 5f shell, the gap in r²SCAN+rVV10 was typically one to two thirds of HSE06's in our tests, both without spin–orbit coupling, which may narrow them.", "r²SCAN+rVV10 can choose the wrong magnetic order, or give one to a crystal that really has none."], "caution": "The crystal's structure or ground state is in some doubt; see the notes after the results.", "values": {"filled_shells": {"Cs 5p": {"electrons_per_atom": 6.0, "centre_eV": -8.7, "lower_mark_eV": -9.0, "upper_mark_eV": -8.5}, "La 5d": {"electrons_per_atom": 1.8, "centre_eV": null, "lower_mark_eV": null, "upper_mark_eV": -1.2}, "La 4f": {"electrons_per_atom": 0.2, "centre_eV": -1.08, "lower_mark_eV": -3.1, "upper_mark_eV": -0.5}, "Pu 6d": {"electrons_per_atom": 2.1, "centre_eV": null, "lower_mark_eV": null, "upper_mark_eV": -1.4}, "Pu 5f": {"electrons_per_atom": 5.3, "centre_eV": -0.64, "lower_mark_eV": -1.5, "upper_mark_eV": -0.1}, "Te 5s": {"electrons_per_atom": 1.7, "centre_eV": -10.13, "lower_mark_eV": -10.4, "upper_mark_eV": -9.3}, "Te 5p": {"electrons_per_atom": 4.8, "centre_eV": -1.61, "lower_mark_eV": -2.6, "upper_mark_eV": -0.8}}, "shares_within_0.3_eV_of_the_valence_band_top_percent": {"Pu 5f": 84, "Te 5p": 13, "La 5d": 1, "La 4f": 1, "the rest": 1}, "shares_within_0.3_eV_of_the_conduction_band_bottom_percent": {"Pu 5f": 87, "Te 5p": 8, "La 5d": 3, "La 4f": 1, "the rest": 2}, "shares_of_the_highest_filled_state_percent": {"Te 5p": 61, "Pu 5f": 32, "La 4f": 5, "the rest": 1}, "shares_of_the_lowest_empty_state_percent": {"Pu 5f": 90, "La 5d": 4, "Te 5p": 4, "the rest": 1}, "other_spins_edge_below_the_valence_band_top_eV": 0.44, "other_spins_edge_above_the_conduction_band_bottom_eV": 0.67, "top_and_bottom_have_opposite_spins": false}, "structure": {"cell": {"a": 8.149, "b": 14.063, "c": 9.244, "beta": 107.07}, "sites": [["Cs", "2a", 0, 0, 0], ["Cs", "4g", 0, 0.3311, 0], ["La", "4h", 0, 0.1664, 0.5], ["Pu", "2d", 0, 0.5, 0.5], ["Te", "4i", 0.2384, 0, 0.6977], ["Te", "8j", 0.2291, 0.3365, 0.6963]], "relaxed_in": "r²SCAN+rVV10", "starting_structure": "a calculated one from the Alexandria database"}, "ground_state": {"method": "r²SCAN+rVV10", "program": "our DFT code", "energy_above_hull_meV_per_atom": 0, "magnetic_order": "ferromagnetic", "kind_of_order_is_decided_in_this_method": false}, "notes_on_the_results": {"notes": ["Part of La 5d lies far down, among the s bands, which pull its lower mark down to −8.5 eV, and can pull its centre too, which comes out at −2.34 eV, so neither is given as a value.", "Part of Pu 6d lies far down, among the s bands, which pull its lower mark down to −10.2 eV, and can pull its centre too, which comes out at −3.19 eV, so neither is given as a value.", "The highest energy at which Cs 5p holds most of the states is −8.33 eV, and the next band begins 5.20 eV above that.", "The remaining notes are on the crystal's structure and ground state.", "The ground state's moments on plutonium are the spins alone, without the orbital moments that spin–orbit coupling brings. The real moments on plutonium, and their order, may be quite different, or they may vanish.", "The magnetic order is undecided, since the lowest states are too close to rank with confidence.", "The gap depends on the order: in r²SCAN+rVV10 and on the same k-points, another state, with opposed spins and no net moment, has a gap that is 0.09 eV wider."]}, "run_times": {"this_property": ["Our DFT code, r²SCAN+rVV10 single point with density of states (12 atoms, 100 k-points, 448-point k-mesh for the density of states, spin-polarised): 4.8 min on 16 vCPUs (Intel Xeon)."]}}